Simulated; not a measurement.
{"formula": "K2(HF)4(HF2)F", "space_group": "P2_1/c", "property": "band gap", "method": {"name": "HSE06, without phonons or spin–orbit coupling, but for the values that name the coupling", "program": "dft"}, "notes": ["Coordinates of k are in the reciprocal axes of the conventional cell."], "values": {"band_gap_eV": 9.62, "gap_type": "direct", "valence_top_at": "Γ", "conduction_bottom_at": "Γ", "least_direct_gap_eV": 9.62, "band_gap_with_spin_orbit_eV": 9.61}, "structure": {"cell": {"a": 9.928, "b": 8.264, "c": 8.253, "beta": 101.79}, "sites": [["K", "4e", -0.0029, 0.2493, -0.001], ["K", "4e", 0.4625, 0.734, 0.3653], ["H", "4e", 0.1514, 0.4949, 0.7892], ["H", "4e", 0.1588, 0.5295, 0.2887], ["H", "4e", 0.2879, 0.5174, 0.0246], ["H", "4e", 0.2691, 0.1991, 0.8171], ["H", "4e", 0.2848, 0.5212, 0.62], ["F", "4e", 0.1501, 0.0049, 0.4247], ["F", "4e", 0.1435, 0.1266, 0.7844], ["F", "4e", 0.1506, 0.0048, 0.1492], ["F", "4e", 0.1674, 0.6531, 0.2913], ["F", "4e", 0.3605, 0.2538, 0.8416], ["F", "4e", 0.378, 0.5469, 0.6056], ["F", "4e", 0.3798, 0.5422, 0.0858]], "relaxed_in": "r²SCAN", "starting_structure": "a measured one from the Crystallography Open Database"}, "ground_state": {"method": "r²SCAN", "program": "dft", "energy_above_hull_meV_per_atom": 0, "band_gap_eV": 8.18, "magnetic_order": "none"}, "notes_on_the_results": {"notes": ["The valence bands are as high at the zone-boundary point k = (0.5, 0, 0), to within 0.01 eV.", "The gap with spin–orbit coupling is HSE06's, less the 0.01 eV that the coupling takes from the gap in r²SCAN on this structure."], "on_the_method": {"known_error": "In our tests on 19 halides to which it gave over 6 eV, HSE06 was 2 eV narrower than the measured gap on average."}}, "run_times": {"this_property": ["HSE06 single point with band energies (56 atoms, 12 k-points, bands at 7 k-points): 28 s on 32 vCPUs (AMD EPYC).", "r²SCAN+SOC single point with band energies (56 atoms, 18 k-points, with a search for the band edges over many further k-points): 29 s on 16 vCPUs (AMD EPYC).", "Together these used 23 vCPU-minutes.", "Of these, the runs added for a study of the band edges with spin–orbit coupling (methods run: r²SCAN+SOC) used 7.7 vCPU-minutes.", "A calculation may also rest on runs that weren't added for it."]}}